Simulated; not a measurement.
{"subject": "Segregation of Mg in place of Rh to the Σ3 (111)[1-10] symmetric tilt boundary of RhAl (CsCl type)", "series": ["Guests in place of Rh at the Σ3 (111)[1-10] symmetric tilt boundary of RhAl (CsCl type), in which the guest changes", "Mg in place of Rh at the grain boundaries of RhAl (CsCl type), in which the boundary changes"], "method": "Plane-wave PAW r²SCAN, at a cutoff of 450 eV, with no spin–orbit coupling, zero-point energy or entropy. The periodic cell has 112 sites and one guest for every 0.61 nm² of the boundary, 8.4 Å from its images. Its size is fixed, and its second boundary, whose atoms are held, is 12.4 Å away. The learned potential PET-MAD proposed forms at the boundary from 20 starts. r²SCAN relaxed 2 of those forms, mostly the likeliest to be lowest. The perfect crystal, in a cell of 128 sites, was searched likewise. Throughout, the perfect crystal included, the guest replaces one Rh atom. It may prefer another sort of site, which isn't compared here. A guest beside a vacancy wasn't tried, and a large one may lie lower there. Relaxations ran to 0.015 eV/Å, looser than the program's default, on 6 k-points with a Gaussian smearing of 0.25 eV. Each energy is a single point on 39 k-points, at a smearing of 0.15 eV, with a search for lower electronic states, extrapolated to no smearing. In those the program solves a few k-points and interpolates to the rest, which isn't its default, and the search's trials take a coarser mesh. The other cells' meshes are about as dense. The other methods are such single points on r²SCAN's lowest structures, scaled to their own volume of RhAl: PBEsol (360 eV, lengths × 0.9977) and RPBE (360 eV, lengths × 1.0142). Neighbours are an element's atoms up to 1.25 times as far as its nearest. A Bader charge is left out where the program warned that the basins are ill-defined. A segregation energy is a form's energy less that of the guest's lowest form in the perfect crystal, so a negative one means that the boundary binds it. Whether the guest would dissolve or precipitate isn't tested.", "known_errors": "In our tests on 6 cases in conducting compounds, twice the area moved the lowest segregation energy by 0.03 eV on average (3% of the mean size, and at most 0.05 eV), and the change in the work of separation by 0.02 eV on average (2% of the mean size, and at most 0.03 eV). Harder searches on other potentials found a form over 0.05 eV lower, in the bulk or at the boundary, in 1 of 20 random cases, and on the faces in 1 of 20. The wider cells were of NiAl, RuAl and TiN, the searches were in those, ZrN and TaN, and neither had a silicide or an antisite.", "lab_check": "Too few measurements could be compared to pass or fail our segregation energies in conducting compounds. Against the only one, a loosely measured free energy in NiAl, r²SCAN bound the guest too strongly, by 438% of the measured size.", "clean_boundary": {"method": "r²SCAN", "crystal": "CsCl type", "sigma": 3, "disorientation_deg": 60.0, "energy_J_m2": 1.667, "excess_volume_A": 0.4, "work_of_separation_J_m2": 3.26, "roomiest_hole_radius_A": 2.08, "roomiest_hole_radius_in_the_bulk_A": 1.67, "repeat_in_coincidence_cells": 1, "found_by": "A search of 989 trials on interatomic potentials, ranked by the learned PET-MAD, varied the grains' slide, the boundary's number of atoms and its repeat, at the crystal's composition. r²SCAN relaxed the lowest candidates, and this is the lowest of those that ended soundly, or the simplest that ties with it."}, "in_the_perfect_crystal": [{"form": "in place of Rh", "r²SCAN": {"site_without_the_guest": {"neighbours": "8 Al at a mean 2.58 Å and 6 Rh at a mean 2.98 Å", "Voronoi_volume_A3": 13.2}, "guest_to_neighbours_A": {"Al": [2.66, 2.66, 2.66, 2.66, 2.66, 2.66, 2.66, 2.66], "Rh": [2.95, 2.95, 2.95, 2.95, 2.95, 2.95]}, "guest_Voronoi_volume_A3": 14.0, "largest_move_of_the_host_A": 0.08, "guest_Bader_charge_e": 1.58}}], "at_the_boundary": [{"form": "in place of Rh, 0.7 Å from the plane (the tightest site)", "such_places_per_nm2": 13.02, "r²SCAN": {"site_without_the_guest": {"neighbours": "7 Al at a mean 2.54 Å and 6 Rh at a mean 3.05 Å", "Voronoi_volume_A3": 14.4}, "guest_off_that_site_A": 1.26, "guest_to_neighbours_A": {"Rh": [2.59, 2.6, 2.6, 2.64], "Al": [2.68, 2.68, 2.68, 3.07, 3.07, 3.08, 3.12, 3.12, 3.12]}, "guest_Voronoi_volume_A3": 15.6, "largest_move_of_the_host_A": 0.19, "segregation_energy_eV": -1.44}}, {"form": "in place of Rh, on the plane (the roomiest site)", "such_places_per_nm2": 6.51, "r²SCAN": {"site_without_the_guest": {"neighbours": "8 Al at a mean 2.72 Å and 6 Rh at a mean 3.11 Å", "Voronoi_volume_A3": 16.2}, "guest_to_neighbours_A": {"Al": [2.83, 2.83, 2.86, 2.86, 2.86, 2.86, 2.86, 2.86], "Rh": [3.06, 3.06, 3.06, 3.06, 3.06, 3.06]}, "guest_Voronoi_volume_A3": 17.5, "largest_move_of_the_host_A": 0.14, "segregation_energy_eV": -1.26}}], "lowest_form": {"segregation_energy_eV": {"r²SCAN": -1.44, "PBEsol": -1.46, "RPBE": -1.33}, "agreement": "The methods agree on the sign. In r²SCAN, PBEsol and RPBE the boundary binds the guest. They span 0.13 eV, or 9% of the largest."}, "cohesion": {"method": "The cell is parted at a weak cut, though not the weakest, by 13 Å of vacuum, with a dipole correction, and relaxed. The change in the work of separation is the guest's energy on the faces less that in its lowest form at the boundary (Rice and Wang's measure), so a positive one strengthens it and a negative one embrittles it. This is ideal brittle parting, with no plasticity, and it matters only as far as the guest gathers there. r²SCAN relaxed 4 of the potential's forms on the faces.", "lab_check": "Too few measurements could be compared to pass or fail our changes to cohesion in conducting compounds. r²SCAN had the right sign for 0 of 2 guests that mechanical tests find to strengthen NiAl's boundaries, or for 2 of 2 with the guest left where the cut finds it. No other compound was checked.", "doubts": ["Some of these results are doubtful; see the notes after them."], "with_the_guest_in_its_lowest_form_on_or_just_under_either_face": {"form": "1.0 Å beyond the outermost plane of a face that ends in Rh, with one Rh site left empty 2.7 Å away", "r²SCAN": {"site_without_the_guest": {"neighbours": "4 Al at a mean 2.48 Å and 3 Rh at a mean 2.91 Å"}, "guest_off_that_site_A": 2.69, "guest_to_neighbours_A": {"Rh": [2.61, 2.61, 2.63], "Al": [2.92, 3.03, 3.03]}, "largest_move_of_the_host_A": 0.11, "guest_Bader_charge_e": 1.36, "change_in_work_function_eV": -0.75, "segregation_energy_eV": -3.5}, "change_in_work_of_separation_eV_per_guest": {"r²SCAN": -2.07, "PBEsol": -2.21, "RPBE": -1.78}, "at_this_coverage": {"r²SCAN": {"J_m2": -0.54, "percent_of_the_clean_work": -16.6}}, "agreement": "The methods agree on the sign. In r²SCAN, PBEsol and RPBE it lowers the work of this parting, which may not be the easiest. They span 0.43 eV, or 19% of the largest."}, "with_the_guest_left_where_that_cut_finds_it": {"form": "1.1 Å beyond the outermost plane of a face that ends in Rh, with one Rh site left empty on the other face", "r²SCAN": {"site_without_the_guest": {"neighbours": "7 Al at a mean 2.54 Å and 3 Rh at a mean 2.97 Å"}, "guest_to_neighbours_A": {"Rh": [2.64, 2.64, 2.65, 2.7], "Al": [2.99, 2.99, 2.99]}, "largest_move_of_the_host_A": 0.54, "guest_Bader_charge_e": 1.39, "change_in_work_function_eV": -0.66, "segregation_energy_eV": -2.62}, "change_in_work_of_separation_eV_per_guest": {"r²SCAN": -1.18, "PBEsol": -1.14, "RPBE": -0.95}, "at_this_coverage": {"r²SCAN": {"J_m2": -0.31, "percent_of_the_clean_work": -9.4}}, "agreement": "The methods agree on the sign. In r²SCAN, PBEsol and RPBE it lowers the work of this parting, which isn't the easiest. They span 0.23 eV, or 19% of the largest."}, "notes_on_the_results": {"doubts": ["So its faces are metastable, and the value of a guest that disturbs them is unsure by up to about 0.3 eV."]}}, "structure": {"about": "The lowest form at the boundary, relaxed in r²SCAN, in Å, from the guest outwards. The boundary is normal to z.", "cell": [[8.425, 0.0, 0.0], [4.212, 7.296, 0.0], [0.0, 0.0, 24.867]], "atoms": "Mg 0.00 0.00 0.00; Rh 0.00 -2.50 0.70; Rh 2.16 1.25 0.70; Rh -2.16 1.25 0.70; Rh 0.00 0.00 2.64; Al 0.00 2.61 -0.58; Al -2.26 -1.31 -0.58; Al 2.26 -1.31 -0.58; Al 0.00 2.43 1.89; Al -2.10 -1.22 1.89; Al 2.10 -1.22 1.89; Al -2.05 1.18 -2.03; Al 2.05 1.18 -2.03; Al 0.00 -2.37 -2.03; Al 0.00 0.00 -3.75; Rh -2.11 -1.22 -3.02; Rh 2.11 -1.22 -3.02; Rh 0.00 2.44 -3.02; Al 0.00 -2.44 3.41; Al -2.11 1.22 3.41; Al 2.11 1.22 3.41; Rh 2.13 3.64 -1.30; Rh 4.21 0.02 -1.30; Al 4.21 2.43 -0.56; Rh -4.21 -2.43 0.69; Rh 2.11 3.65 2.62; Rh 4.21 0.00 2.62; Rh -2.10 -1.21 4.35; Rh 2.10 -1.21 4.35; Rh 0.00 2.43 4.35; Al 0.00 0.00 5.19; Al 4.21 2.43 1.92; Rh 0.00 -2.42 -4.69; Rh -2.10 1.21 -4.69; Rh 2.10 1.21 -4.69; Al -4.21 -2.43 -2.15; Al 4.21 0.01 -3.83; Al 2.11 3.65 -3.83; Rh 4.21 2.43 -3.02; Al -4.21 -2.43 3.40; Al -2.10 -1.21 -5.55; Al 2.11 -1.21 -5.55; Al 0.00 2.43 -5.55; Rh 0.00 0.00 -6.40; Rh 0.00 -2.43 6.04; Rh -2.11 1.22 6.04; Rh 2.11 1.22 6.04; Rh 4.21 2.43 4.37; Al -2.11 -3.65 5.16; Al -4.21 0.00 5.16; Rh -4.21 -2.43 -4.74; Al -2.11 -1.21 6.90; Al 2.11 -1.21 6.90; Al 0.00 2.44 6.90; Al 4.21 2.44 -5.54; Rh 6.30 3.64 -1.30; Rh 4.21 0.01 -6.42; Al 0.00 -2.43 -7.28; Rh 2.11 3.65 -6.41; Al -2.10 1.22 -7.28; Al 2.11 1.22 -7.28; Rh 6.32 3.65 2.62; Rh -4.21 -2.43 6.04; Rh 0.00 0.00 7.76; Al 6.31 3.65 -3.83; Rh -2.10 -1.21 -8.09; Rh 2.11 -1.21 -8.09; Rh 0.00 2.44 -8.09; Al 4.21 2.43 6.90; Al -4.21 -2.43 -7.30; Rh -2.11 -3.64 7.75; Rh 2.11 -3.64 7.75; Rh 4.21 0.00 7.75; Al -6.32 -3.65 5.16; Al 0.00 -2.43 8.63; Al -2.11 1.22 8.63; Al 2.11 1.22 8.63; Al 0.00 0.01 -9.05; Rh 4.21 2.44 -8.09; Rh 6.31 3.65 -6.41; Rh -2.11 -1.21 9.43; Rh 2.11 -1.21 9.43; Rh 0.00 2.44 9.43; Al -4.21 -2.43 8.63; Al -2.10 -3.64 -9.05; Al 2.10 -3.64 -9.05; Al 4.21 0.01 -9.05; Rh 0.00 -2.43 -9.83; Rh -2.11 1.22 -9.83; Rh 2.11 1.22 -9.83; Al 0.00 0.01 10.40; Rh 4.21 2.44 9.43; Al -2.11 -1.21 -10.54; Al 2.11 -1.21 -10.54; Al 0.00 2.44 -10.54; Rh -4.21 -2.43 -9.83; Al -2.11 -3.64 10.40; Al 2.11 -3.64 10.40; Al 4.21 0.01 10.40; Rh 0.00 -2.43 11.17; Rh -2.11 1.22 11.17; Rh 2.11 1.22 11.17; Al 4.21 2.44 -10.54; Rh 0.00 0.01 -11.76; Al -2.11 -1.21 11.88; Al 2.11 -1.21 11.88; Al 0.00 2.44 11.88; Rh -4.21 -2.43 11.17; Rh -2.11 -3.64 -11.76; Rh 2.11 -3.64 -11.76; Rh 4.21 0.01 -11.76; Al 4.21 2.44 11.88"}, "run_times": ["relaxations with the learned potential PET-MAD, which propose the guest's sites, 3 runs (112 to 128 atoms): 45 to 103 s each on 16 vCPUs (AMD EPYC).", "r²SCAN relaxation, 11 runs (112 to 128 atoms): 104 to 554 s each on 8 vCPUs (AMD EPYC, AMD EPYC 9755, Intel Xeon).", "r²SCAN single point, with a search for lower electronic states, in the DFT code, 3 runs (112 to 128 atoms): 32 to 49 s each on one H100.", "r²SCAN single point, with a search for lower electronic states, in the DFT code (128 atoms): 424 s on 16 vCPUs (AMD EPYC 9755).", "PBEsol stresses of the perfect crystal, for its lattice, in the DFT code (2 atoms): 10 s on 16 vCPUs (AMD EPYC).", "PBEsol single point, with a search for lower electronic states, in the DFT code (128 atoms): 132 s on 16 vCPUs (AMD EPYC 9755).", "PBEsol single point, with a search for lower electronic states, in the DFT code, 2 runs (112 to 128 atoms): 21 s each on one H100.", "RPBE stresses of the perfect crystal, for its lattice, in the DFT code (2 atoms): 8 s on 16 vCPUs (AMD EPYC).", "RPBE single point, with a search for lower electronic states, in the DFT code (128 atoms): 78 s on 16 vCPUs (AMD EPYC).", "RPBE single point, with a search for lower electronic states, in the DFT code (128 atoms): 17 s on one H200.", "r²SCAN single point, with a search for lower electronic states, in the DFT code, 3 runs (112 atoms): 775 to 1,032 s each on 8 vCPUs (Intel Xeon).", "PBEsol single point, with a search for lower electronic states, in the DFT code, 4 runs (112 atoms): 294 to 1,117 s each on 8 vCPUs (AMD EPYC, AMD EPYC 9755, Intel Xeon).", "RPBE single point, with a search for lower electronic states, in the DFT code, 4 runs (112 atoms): 403 to 1,053 s each on 8 vCPUs (AMD EPYC, Intel Xeon).", "r²SCAN single point, with a search for lower electronic states, in the DFT code (112 atoms): 47 s on one H200.", "r²SCAN relaxation, 2 runs (112 atoms): 12 to 13 s each on one H100.", "RPBE single point, with a search for lower electronic states, in the DFT code (112 atoms): 20 s on one H100."]}